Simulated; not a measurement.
{"formula": "WCo3", "space_group": "P6_3/mmc", "property": "dilute substitutional solute", "of": {"solute": "As"}, "method": {"name": "r²SCAN supercell, relaxed in a fixed cell and corrected for its strain", "program": "dft", "known_error": "In pure non-magnetic metals, plain r²SCAN missed 22 measured heats of solution by 0.13 eV on average and up to 0.5, 32 changes of volume by 0.6 Å³ and up to 3.8, with transition metals' the worst, and 18 bindings with a vacancy by 0.07 eV and up to 0.2, and all three heats at saturation were 0.3 to 0.7 eV too high; no compound was checked; no magnet was checked in this functional."}, "notes": ["One atom of As took the place of one of Co or W in an antiferromagnetic supercell of 64 atoms that repeats every 9.7 Å, and the atoms were relaxed in the fixed cell. Each of three unlike sites was calculated.", "The values leave out spin–orbit coupling.", "The remaining notes are on the crystal's structure and ground state.", "r²SCAN puts the magnetic metals Cr, Fe and Co too low in energy beside many of their compounds, so one that has been made can seem unstable, most of all where that element is among its competing phases.", "A non-collinear magnetic order, of which none was calculated, may be lower.", "r²SCAN can give a metal moments that are too large, or that the real one lacks, and can choose the wrong order."], "caution": "The crystal's structure or ground state is in some doubt; see the notes after the results.", "structure": {"cell": {"a": 5.071, "c": 4.131}, "sites": [["W", "2c", "1/3", "2/3", 0.25], ["Co", "6h", 0.8373, 0.6746, 0.25]], "relaxed_in": "r²SCAN", "starting_structure": "a measured one from the Crystallography Open Database"}, "values": {"replaces": "Co", "heat_of_solution_from_its_element_eV": 0.37, "chemical_potential_of_the_replaced_atom_for_that_heat_from_its_element_eV": 0.0, "heat_of_solution_at_saturation_eV": 0.78, "change_of_volume_Å3_per_solute_atom": 4.2}, "ground_state": {"method": "r²SCAN", "program": "dft", "energy_above_hull_meV_per_atom": 88, "magnetic_order": "antiferromagnetic"}, "notes_on_the_results": {"notes": ["Its heat of solution on Co is 0.37 eV, counted from black As (space group Cmce, not its usual form). By these energies the host lies above a mixture of other phases, and so can't grow in equilibrium. The conditions that those would set stand in for its growth, with a chemical potential, counted from the element at 0 K, of 0.00 eV for Co. The heat would be 0.42 eV on Co and 0.82 eV on W. At saturation the heat on Co is 0.78 eV, with chemical potentials, counted from the elements at 0 K, of −0.42 eV for As and 0.00 eV for Co, in equilibrium with elemental Co and solid CoAs₂ from the Materials Project. The higher the heat at saturation, the less dissolves. The host lies 88 meV per atom above its competing phases of other formulas, and is taken as level with them for the chemical potentials, which is a convention: setting them by the host and some of those phases could move a heat by many times that much.", "With the As on Co, relaxing moves the nearest atoms: 8 Co by 0.02 Å outwards on average; 4 W by 0.09 Å outwards. The As ends 0.16 Å off the site, and as nearest neighbours has 8 Co at 2.39 to 2.74 Å and 4 W at 2.62 to 2.74 Å. By the cell's stress and the host's bulk modulus, each atom of As would swell the crystal by 4.2 Å³, or 36% of a mean atom's volume. For the fixed cell's strain, 0.01 eV has been taken off its energy there. The As itself has next to no moment. The cell has a net moment of 0.47 μB.", "On Co the As would change the volume by +3.3 Å³, and has 8 Co at 2.38 to 2.72 Å and 4 W at 2.64 to 2.74 Å. On W it would change the volume by −0.6 Å³, and has 12 Co at 2.54 Å.", "No site between the atoms was calculated. Each cell was relaxed again after the As had been pushed 0.3 Å off its place, so that no symmetry could hold it. That gained no more than 0.02 eV. A lower form may still have been missed. Zero-point motion and the entropy of vibrations are left out.", "The remaining notes are on the crystal's structure and ground state.", "In its magnetic order, a distortion strains the crystal by up to 0.6% and shifts atoms by up to 0.01 Å, which is averaged out in the structure that is given."]}, "run_times": {"this_property": ["Choice of a supercell: 3 s on 16 vCPUs (AMD EPYC).", "r²SCAN single point, 3 runs (16 atoms, 864 k-points, spin-polarised): 26 to 31 s each on 16 vCPUs (AMD EPYC), summing to 86 s.", "r²SCAN single point, 3 runs (64 atoms, 6×6×6 k-mesh, spin-polarised): 5.8 to 6.0 min each on 32 vCPUs (AMD EPYC), summing to 18 min.", "r²SCAN relaxation in a fixed cell, 9 runs (64 atoms, 3×3×3 k-mesh, spin-polarised): from 2.8 min (4 steps) to 6.4 min (5 steps) on 16 vCPUs (AMD EPYC), summing to 39 min.", "Together these used 20 vCPU-hours.", "Its runs, timed or not, include those on the perfect crystal, but not any shared ones behind its elements' energies and its competing phases."]}}